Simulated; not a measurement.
{"series": "Mo(110) | about 7 Å of melt-quenched MoO2 | another conductor", "what_changes": "that conductor, and with it the match of the lattices", "about": "These values are gathered from the members' own records, and the series may have further members that aren't given here. A pair of members is compared in the methods that have both. The methods disagree on it if two put it in opposite orders, each by more than any stated margin, and it's otherwise too close to tell if one is within that margin. Signs are counted likewise. A percentage is null where the mean size is within the margin. Agreement between methods doesn't show that they're right.", "quantities": [{"quantity": "the specific resistance at 300 K, in fΩ m²", "methods_and_checks": ["Landauer transmission at zero bias between perfect leads, by plane-wave DFT, with every method on one structure. The value is 1/G − (1/G₁ + 1/G₂)/2, where G₁ and G₂ are the ballistic conductances of the two leads alone. Each quenched film is another random sample. In our first ten, a film's three samples spanned a median 19% in resistance, and 5% (but up to 42%) in rigid work. So a difference of that size between members may be chance, however well the methods agree on it. This method missed its lab check. On sharp joins of 27 pairs of elemental metals, the main method differed from the resistances measured in cold, mostly sputtered multilayers by a factor of 1.8 on average, with 16 too high, and several off by over threefold. A magnet counted by a quarter of the sum of its two spins' resistances. Without the 4 pairs that mix most in those samples the mean factor was 1.6. Where two pairs' measurements differ by over 75%, it ordered them rightly 83% of the time. Through a layer of h-BN it was many orders of magnitude under the one measurement, whose transferred sheet may not have been in clean contact. We found no usable measurement for a conducting liner, a residue or a compound's join."], "members": [{"member": "Cu(111)", "note": "11:14 cells of Mo:Cu, with their closest rows 4° apart and strains of up to 1.7%. With only 14 heavy atoms, the film is too small to be called ordered or disordered. Of its 28 O atoms, the lower lead bonds to 9 and the upper to 4. So its formula is only what was put in, and its own metal has less O to itself than in bulk MoO2. r²SCAN's resistance is with spin, and with moments of up to 1.5 μB at or near the film. Without spin the same structure has 5.11 fΩ m² (34% less). PBEsol and LDA kept moments too, so the value without spin needn't be the truer one. In LDA: some or all of the moments that the run started with faded. The largest moment between the leads is 1.5 μB in r²SCAN, 0.9 μB in PBEsol and 0.4 μB in LDA. Other samples, in r²SCAN: 6.68 (0.17 J/m² higher) and 8.78 (0.22 J/m² higher).", "r²SCAN": 7.78, "PBEsol": 4.99, "LDA": 4.63}, {"member": "Mo(110)", "note": "The film is disordered, apart from any layering: in its most ordered slice of 16 heavy atoms, the strongest Bragg peak off the normal has 0.62 of a lattice's amplitude, against 0.62 for random places. Of its 32 O atoms, the lower lead bonds to 6 and the upper to 8. So its formula is only what was put in, and its own metal has less O to itself than in bulk MoO2. r²SCAN's resistance is with spin, and with moments of up to 1.7 μB at or near the film. Without spin the same structure has 6.27 fΩ m² (22% less). PBEsol and LDA kept moments too, so the value without spin needn't be the truer one. In PBEsol and LDA: some or all of the moments that the run started with faded. The largest moment between the leads is 1.7 μB in r²SCAN, 1.1 μB in PBEsol and 0.4 μB in LDA. Other samples, in r²SCAN: 9.39 (0.07 J/m² higher) and 8.72 (0.43 J/m² higher).", "r²SCAN": 8.08, "PBEsol": 6.15, "LDA": 5.48}, {"member": "Rh(111)", "note": "14:15 cells of Mo:Rh, with their closest rows 11° apart and strains of up to 1.7%. The film is disordered, apart from any layering: in its most ordered slice of 16 heavy atoms, the strongest Bragg peak off the normal has 0.73 of a lattice's amplitude, against 0.63 for random places. Of its 36 O atoms, the lower lead bonds to 11 and the upper to none. r²SCAN's resistance is with spin, and with moments of up to 1.4 μB at or near the film. Without spin the same structure has 6.29 fΩ m² (59% less). PBEsol and LDA kept moments too, so the value without spin needn't be the truer one. In PBEsol and LDA: some or all of the moments that the run started with faded. In LDA: the program warned of changed order. The largest moment between the leads is 1.4 μB in r²SCAN, 0.7 μB in PBEsol and 0.2 μB in LDA. Other samples, in r²SCAN: 7.32 (0.05 J/m² higher) and 9.36 (0.13 J/m² higher).", "r²SCAN": 15.5, "PBEsol": 7.3, "LDA": 5.38}, {"member": "Ru(0001)", "note": "14:15 cells of Mo:Ru, with their closest rows 11° apart and strains of up to 1.4%. The film is disordered, apart from any layering: in its most ordered slice of 16 heavy atoms, the strongest Bragg peak off the normal has 0.74 of a lattice's amplitude, against 0.64 for random places. Of its 36 O atoms, the lower lead bonds to 10 and the upper to 4. So its formula is only what was put in, and its own metal has less O to itself than in bulk MoO2. r²SCAN's resistance is with spin, and with moments of up to 1.4 μB at or near the film. Without spin the same structure has 5.55 fΩ m² (39% less). PBEsol kept moments too, so the value without spin needn't be the truer one. In PBEsol and LDA: some or all of the moments that the run started with faded. The largest moment between the leads is 1.4 μB in r²SCAN, 0.4 μB in PBEsol and 0.0 μB in LDA. Other samples, in r²SCAN: 7.55 (0.01 J/m² higher) and 15.4 (0.02 J/m² higher).", "r²SCAN": 9.11, "PBEsol": 4.92, "LDA": 4.66}, {"member": "W(110)", "note": "12:12 cells of Mo:W, with their closest rows 0° apart and strains of up to 0.3%. The film is disordered, apart from any layering: in its most ordered slice of 16 heavy atoms, the strongest Bragg peak off the normal has 0.69 of a lattice's amplitude, against 0.62 for random places. Of its 32 O atoms, the lower lead bonds to 6 and the upper to 8. So its formula is only what was put in, and its own metal has less O to itself than in bulk MoO2. r²SCAN's resistance is with spin, and with moments of up to 1.7 μB at or near the film. Without spin the same structure has 5.88 fΩ m² (50% less). PBEsol and LDA kept moments too, so the value without spin needn't be the truer one. In LDA: some or all of the moments that the run started with faded. The largest moment between the leads is 1.7 μB in r²SCAN, 1.1 μB in PBEsol and 0.7 μB in LDA. Other samples, in r²SCAN: 10.3 (0.06 J/m² higher) and 9.94 (0.31 J/m² higher).", "r²SCAN": 11.8, "PBEsol": 6.87, "LDA": 5.71}], "agreement": {"margin": 0.02, "all methods": {"on_each_member's_sign": {"agree": 5, "disagree": 0}, "on_each_pair's_order": {"agree": 6, "disagree": 4}}, "PBEsol against r²SCAN": {"on_each_member's_sign": {"agree": 5, "disagree": 0}, "on_each_pair's_order": {"agree": 8, "disagree": 2}, "mean_difference": -4.41, "mean_absolute_difference_as_percent_of_the_mean_size": 42.2, "mean_absolute_difference_in_changes_between_members_as_percent_of_their_mean_size": 76.6}, "LDA against r²SCAN": {"on_each_member's_sign": {"agree": 5, "disagree": 0}, "on_each_pair's_order": {"agree": 7, "disagree": 3}, "mean_difference": -5.28, "mean_absolute_difference_as_percent_of_the_mean_size": 50.5, "mean_absolute_difference_in_changes_between_members_as_percent_of_their_mean_size": 93.8}}}, {"quantity": "the least rigid work of separation that was found, in J/m²", "methods_and_checks": ["Plane-wave DFT, at 0 K, with the other methods as single points. Each quenched film is another random sample. In our first ten, a film's three samples spanned a median 19% in resistance, and 5% (but up to 42%) in rigid work. So a difference of that size between members may be chance, however well the methods agree on it. The stack is parted at the weakest rigid cut that was found, which may run through the film, along one of its faces or just inside a lead. The rigid work of separation leaves each half's atoms as they were. Works of adhesion missed our lab check, on 12 similar pairs, nearly all with Cu. Clean cells at 0 K differed from the measurements, most of which were made hot, by 99% of their size on average (10 too high)."], "members": [{"member": "Cu(111)", "note": "11:14 cells of Mo:Cu, with their closest rows 4° apart and strains of up to 1.7%. With only 14 heavy atoms, the film is too small to be called ordered or disordered. Of its 28 O atoms, the lower lead bonds to 9 and the upper to 4. So its formula is only what was put in, and its own metal has less O to itself than in bulk MoO2. The cut parts the whole film cleanly from the upper lead. Other samples, in r²SCAN: 1.71 and 1.18.", "r²SCAN": 1.54, "PBEsol": 1.67, "RPBE": 0.95}, {"member": "Mo(110)", "note": "The film is disordered, apart from any layering: in its most ordered slice of 16 heavy atoms, the strongest Bragg peak off the normal has 0.62 of a lattice's amplitude, against 0.62 for random places. Of its 32 O atoms, the lower lead bonds to 6 and the upper to 8. So its formula is only what was put in, and its own metal has less O to itself than in bulk MoO2. The cut leaves 14 O + 8 Mo of the film below it and 18 O + 8 Mo above. Other samples, in r²SCAN: 2.89 and 3.22.", "r²SCAN": 2.06, "PBEsol": 2.08, "RPBE": 1.44}, {"member": "Rh(111)", "note": "14:15 cells of Mo:Rh, with their closest rows 11° apart and strains of up to 1.7%. The film is disordered, apart from any layering: in its most ordered slice of 16 heavy atoms, the strongest Bragg peak off the normal has 0.73 of a lattice's amplitude, against 0.63 for random places. Of its 36 O atoms, the lower lead bonds to 11 and the upper to none. The cut leaves 25 O + 8 Mo of the film below it and 11 O + 10 Mo above. Other samples, in r²SCAN: 2.46 and 2.87.", "r²SCAN": 1.64, "PBEsol": 1.62, "RPBE": 0.94}, {"member": "Ru(0001)", "note": "14:15 cells of Mo:Ru, with their closest rows 11° apart and strains of up to 1.4%. The film is disordered, apart from any layering: in its most ordered slice of 16 heavy atoms, the strongest Bragg peak off the normal has 0.74 of a lattice's amplitude, against 0.64 for random places. Of its 36 O atoms, the lower lead bonds to 10 and the upper to 4. So its formula is only what was put in, and its own metal has less O to itself than in bulk MoO2. The cut leaves 10 O of the film below it and 26 O + 18 Mo above. Other samples, in r²SCAN: 3.15 and 2.32.", "r²SCAN": 2.2, "PBEsol": 2.26, "RPBE": 1.49}, {"member": "W(110)", "note": "12:12 cells of Mo:W, with their closest rows 0° apart and strains of up to 0.3%. The film is disordered, apart from any layering: in its most ordered slice of 16 heavy atoms, the strongest Bragg peak off the normal has 0.69 of a lattice's amplitude, against 0.62 for random places. Of its 32 O atoms, the lower lead bonds to 6 and the upper to 8. So its formula is only what was put in, and its own metal has less O to itself than in bulk MoO2. The cut leaves 9 O + 5 Mo of the film below it and 23 O + 11 Mo above. Other samples, in r²SCAN: 2.31 and 2.90.", "r²SCAN": 2.45, "PBEsol": 2.39, "RPBE": 1.52}], "agreement": {"margin": 0.05, "all methods": {"on_each_member's_sign": {"agree": 5, "disagree": 0}, "on_each_pair's_order": {"agree": 7, "disagree": 0, "too_close_to_tell": 3}}, "PBEsol against r²SCAN": {"on_each_member's_sign": {"agree": 5, "disagree": 0}, "on_each_pair's_order": {"agree": 9, "disagree": 0, "too_close_to_tell": 1}, "mean_difference": 0.026, "mean_absolute_difference_as_percent_of_the_mean_size": 2.9, "mean_absolute_difference_in_changes_between_members_as_percent_of_their_mean_size": 19.3}, "RPBE against r²SCAN": {"on_each_member's_sign": {"agree": 5, "disagree": 0}, "on_each_pair's_order": {"agree": 7, "disagree": 0, "too_close_to_tell": 3}, "mean_difference": -0.71, "mean_absolute_difference_as_percent_of_the_mean_size": 35.9, "mean_absolute_difference_in_changes_between_members_as_percent_of_their_mean_size": 32.4}}}]}